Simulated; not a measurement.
{"formula": "Sc5MgCo4", "space_group": "P4/mmm", "property": "surface energy and work function", "of": {"face": "(1 0 0)", "terminations": ["Co (out of MgCo4), with 5 Sc at 1.58 Å beneath it as cut", "MgCo3 (out of MgCo4), with 5 Sc at 1.58 Å beneath it as cut"]}, "method": {"name": "r²SCAN on a slab", "program": "dft", "known_error": "In our r²SCAN tests on four faces of Fe and Ni, work functions were 0.25 to 1.0 eV too low, and Fe's mean surface energy matched measurement; other magnets' are untested."}, "notes": ["The slab was started in the crystal's magnetic order, and no other was tried at the face.", "The surface stress is rough: in our test on one face of a metal, it went from 0.8 to 1.9 N/m with the mesh and the thickness.", "The moments are sizes, for each element's outermost atoms, however deep those lie. Each is within a sphere whose radius is about 0.4 of its atom's shortest bond, so a change in that bond at the face changes the value by that alone.", "The cut shares one plane's atoms unevenly between the two sides, and a face that ends in a whole plane can have very different values.", "The cut breaks 29.3 Sc–Co (2.66 to 2.78 Å), 11.0 Co–Co (3.16 to 3.20 Å), 9.2 Sc–Sc (3.16 Å), 7.3 Sc–Mg (3.29 Å) and 1.8 Mg–Mg (3.16 Å) bonds per nm², for the two new faces together.", "The slab's two sides differ, so its energy and stress are their means, and any pair of numbers is in the order of the terminations.", "The slab is bare and stoichiometric. A learned potential (PET-OMat) chose its cut and starting positions, from which r²SCAN relaxed it, with its middle held. A reconstruction may have been missed, and no other thickness was tried.", "The remaining notes are on the crystal's structure and ground state.", "r²SCAN puts the magnetic metals Cr, Fe and Co too low in energy beside many of their compounds, so one that has been made can seem unstable, most of all where that element is among its competing phases.", "r²SCAN can give a metal moments that are too large, or that the real one lacks, and can choose the wrong order."], "values": {"mean_surface_energy_J_per_m2": 1.85, "work_function_eV": [3.54, 3.85], "mean_tensile_surface_stress_averaged_over_directions_N_per_m": 0.8, "outer_atoms_move_out_from_slab_middle_A": [{"Co": -0.06}, {"Mg": 0.08, "Co": {"least": -0.15, "greatest": -0.01}}], "moment_within_spheres_of_topmost_atoms_μB": [{"Co": 1.83, "Sc": 0.16}, {"Co": 1.76, "Sc": 0.32}], "their_moment_within_spheres_in_the_crystal_μB": [{"Co": 1.17, "Sc": 0.31}, {"Co": 1.24, "Sc": 0.31}]}, "structure": {"cell": {"a": 3.155, "c": 17.307}, "sites": [["Sc", "1a", 0, 0, 0], ["Sc", "2g", 0, 0, 0.1806], ["Sc", "2g", 0, 0, 0.3601], ["Mg", "1d", 0.5, 0.5, 0.5], ["Co", "2h", 0.5, 0.5, 0.0912], ["Co", "2h", 0.5, 0.5, 0.2761]], "relaxed_in": "r²SCAN", "starting_structure": "a calculated one, made by putting other elements into a structure from the Materials Project or the Crystallography Open Database and relaxing it with the learned potential PET-OMat", "slab": {"atoms": 40, "thickness_A": 12.6, "surface_cell": {"a": 3.16, "b": 17.31, "gamma": 90.0}}}, "ground_state": {"method": "r²SCAN", "program": "dft", "energy_above_hull_meV_per_atom": 3, "magnetic_order": "ferromagnetic"}, "notes_on_the_results": {"notes": ["Relaxing forms new Co–Co bonds of 2.46 Å in place of severed ones.", "Another cut of this face gives 1.86 J/m², as the mean of its two sides."]}, "run_times": {"this_property": ["The learned potential PET-OMat, first guess at the structure, which DFT may not use (10 atoms): 10 s on 4 vCPUs (AMD EPYC).", "The learned potential PET-OMat, screening and relaxations of candidate slabs, 3 runs (at most 96 atoms): from 39 s (1 face) to 2.8 min (15 faces) on 16 vCPUs (AMD EPYC), summing to 5.4 min.", "r²SCAN relaxation in a fixed cell (10 atoms, 144 k-points, spin-polarised, cell with vacuum, 4 steps): 40 s on 4 vCPUs (AMD EPYC 9R45).", "r²SCAN relaxation in a fixed cell, 3 runs (40 atoms, 36 k-points, spin-polarised, cell with vacuum): from 8.2 min (6 steps) to 15 min (10 steps) on 16 vCPUs (Intel Xeon), summing to 34 min.", "r²SCAN single point, 2 runs (10 atoms, spin-polarised): 95 s (324 k-points, cell with vacuum) and 99 s (1,296 k-points) on 4 vCPUs.", "r²SCAN single point, 5 runs (spin-polarised): from 58 s (10 atoms, 1,512 k-points) to 11 min (40 atoms, 72 k-points, cell with vacuum) on 16 vCPUs (Intel Xeon), summing to 31 min.", "Together these used 19 vCPU-hours.", "These runs were for 4 cuts of its faces together."]}}